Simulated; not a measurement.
{"formula": "Ti4Ni15Al", "space_group": "P4/mmm", "property": "Bader charges", "method": {"name": "r²SCAN, with Bader's analysis of the density", "program": "our DFT code", "known_error": "In our tests on over 100 crystals, our DFT code's and VASP's mean charges of an element differed by 0.01 e in the median, and by about 0.3 e at most, in perchlorates, where our DFT code's match a calculation with all the electrons."}, "notes": ["Sites are numbered by element in the order of the structure's list, and are given only where an element's atoms differ by 0.05 e or more.", "A Bader charge is not an oxidation state: in a salt it's usually smaller, and in an alloy it also counts how the atoms share the space.", "Our own script averages the atoms' charges, and gives any maximum of the density on a bond between two like atoms of a non-metal or metalloid to those atoms.", "Electrons between the atoms, as in an electride, count as an atom's unless the density has a maximum there."], "caution": "The crystal's structure or ground state is in some doubt; see the notes after the results.", "values": {"mean_charges_e": {"Ti": 1.46, "Ni": -0.52, "Al": 2.01}, "charges_of_unlike_sites_e": {"Ni1": -0.66, "Ni2": -0.48, "Ni3": -0.48, "Ni4": -0.48, "Ni5": -0.6, "Ni6": -0.48}, "mean_basin_volumes_Å3": {"Ti": 8.8, "Ni": 12.4, "Al": 5.2}}, "structure": {"cell": {"a": 3.566, "c": 17.756}, "sites": [["Ti", "2g", 0, 0, 0.196], ["Ti", "2g", 0, 0, 0.3988], ["Ni", "1c", 0.5, 0.5, 0], ["Ni", "2e", 0, 0.5, 0.5], ["Ni", "2h", 0.5, 0.5, 0.1988], ["Ni", "2h", 0.5, 0.5, 0.3999], ["Ni", "4i", 0, 0.5, 0.0983], ["Ni", "4i", 0, 0.5, 0.2993], ["Al", "1a", 0, 0, 0]], "relaxed_in": "r²SCAN", "starting_structure": "a calculated one from the Alexandria database"}, "ground_state": {"method": "r²SCAN", "program": "our DFT code", "energy_above_hull_meV_per_atom": 2, "magnetic_order": "ferromagnetic", "kind_of_order_is_decided_in_this_method": false}, "notes_on_the_results": {"notes": ["The remaining notes are on the crystal's structure and ground state.", "The magnetic order is undecided, since the lowest states are too close to rank with confidence. DFT often gives a metal weak moments that the real one lacks, so this one's may not be real."]}, "run_times": {"this_property": ["Our DFT code, r²SCAN single point with Bader charges (20 atoms, 1,014 k-points, spin-polarised): 4.7 min on 16 vCPUs (Intel Xeon)."]}}